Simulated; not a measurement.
{"formula": "In6SnBi", "space_group": "P4/mmm", "property": "relaxed structure and formation energy", "method": {"name": "r²SCAN", "program": "dft", "known_error": "On alloys and other crystals with few anions or none in our tests, it missed measured formation enthalpies by 0.05 eV per atom and volumes by 1.5% on average. Its competing phases and elements may have used any of our builds. Put on one zero, their energies agreed within 0.13 meV per atom in nine of ten, but about one magnetic run in fifty ended in another state."}, "notes": ["A learned potential took the relaxation's first steps, and DFT finished it. No distortion of lower symmetry was looked for, except any that an order of spins or orbitals brings, so the crystal may be unstable against one.", "The hull is built from a list of measured and predicted phases of these elements, in the same method. Most of those were relaxed by a learned potential and then loosely by DFT, which in a few left the potential's cell as it was.", "Without spin–orbit coupling, which lowers free atoms of Tl, Pb, Bi and Po, the cohesive energy is too high.", "The states at the Fermi level are averaged over about 0.1 eV.", "A label such as In1 counts that element's sites, in the structure's order.", "The formation energy is relative to tetragonal In, grey Sn and rhombohedral Bi.", "Our list of phases has no other structure of this formula, so none was compared.", "r²SCAN puts grey tin, the reference for Sn, about 0.1 eV per atom too far below white tin, the metal (against the real difference in Mehl et al., arXiv:2010.07168). So a metal's formation energy can be about 0.1 eV too high for each Sn atom, as our fit to measured intermetallics also finds, with a wide scatter. That changes its energy above the hull only where elemental Sn is a competing phase."], "caution": "Some of these results are doubtful; see the notes after them.", "values": {"formation_energy_eV_per_atom": 0.053, "energy_above_hull_meV_per_atom": 86, "cohesive_energy_eV_per_atom": 2.44, "band_gap_eV": 0.0, "states_at_fermi_level_per_eV_per_atom": 0.44, "unenhanced_sommerfeld_coefficient_mJ_per_K2_per_mol_of_atoms": 1.04, "density_g_per_cm3": 7.7, "volume_Å3_per_atom": 27.39, "magnetic_order": "none", "formation_energy_with_spin_orbit_eV_per_atom": 0.051, "band_gap_with_spin_orbit_eV": 0.0, "states_at_fermi_level_with_spin_orbit_per_eV_per_atom": 0.45, "dimensions_of_bonding": 3, "is_polar": false, "nearest_neighbours_Å": {"In–In": 3.29, "In–Sn": 3.29, "In–Bi": 3.37}, "neighbours": {"In1": "8 In at 3.29 Å and 4 Sn at 3.52 Å [cuboctahedron]", "In2": "8 In at 3.37 Å and 4 Bi at 3.52 Å [cuboctahedron]", "In3": "8 In (2 at 3.29, 2 at 3.37 and 4 at 3.52 Å), 2 Sn at 3.29 Å and 2 Bi at 3.37 Å [cuboctahedron]", "Sn": "12 In (8 at 3.29 and 4 at 3.52 Å) [cuboctahedron]", "Bi": "12 In (8 at 3.37 and 4 at 3.52 Å) [cuboctahedron]"}, "lowest_mixture_of_other_formulas": [{"formula": "In", "space_group": "Cmce", "share_of_atoms": 0.625, "formation_energy_eV_per_atom": -0.019, "lies_below_the_elements_reference": true, "structure_is_by_analogy": true}, {"formula": "InBi", "space_group": "F-43m", "share_of_atoms": 0.25, "formation_energy_eV_per_atom": -0.087, "structure_is_from": "the Materials Project"}, {"formula": "Sn", "share_of_atoms": 0.125}], "energy_above_that_mixture_meV_per_atom": 86}, "structure": {"cell": {"a": 4.971, "c": 8.866}, "sites": [["In", "1a", 0, 0, 0], ["In", "1b", 0, 0, 0.5], ["In", "4i", 0, 0.5, 0.2439], ["Sn", "1c", 0.5, 0.5, 0], ["Bi", "1d", 0.5, 0.5, 0.5]], "relaxed_in": "r²SCAN", "before_relaxation": {"source": "a calculated one from the Alexandria database", "space_group": "P4/mmm", "cell": {"a": 4.974, "c": 9.068}, "sites": [["In", "1a", 0, 0, 0], ["In", "1b", 0, 0, 0.5], ["In", "4i", 0, 0.5, 0.244], ["Sn", "1c", 0.5, 0.5, 0], ["Bi", "1d", 0.5, 0.5, 0.5]]}}, "notes_on_the_results": {"notes": ["The values with spin–orbit coupling rest on a further run, with no atom moved. All the others leave it out. The coupling's change in the states at the Fermi level is only rough, above all near a band's edge, since its tetrahedra aren't corrected for the bands' curvature.", "In a separate calculation of its elastic constants at 0 K, a strain lowered the structure's energy, so it came out mechanically unstable. These values are for it undistorted.", "The InBi in the mixture lies 63 meV per atom below a measured form, which is in space group P4/nmm (COD 9008957).", "No moments survive from a start with parallel spins."]}, "run_times": {"relaxation_and_ground_state": ["The learned potential PET-MAD, first guess at the structure, which DFT may not use (8 atoms): 16 s on 4 vCPUs (AMD EPYC).", "r²SCAN single point, 3 runs (8 atoms): from 9 s (144 k-points, light settings) to 15 s (144 k-points, spin-polarised, light settings) on 4 vCPUs (AMD EPYC), summing to 34 s.", "r²SCAN relaxation, 2 runs (8 atoms, 192 k-points): 13 s (2 steps) and 29 s (9 steps) on 4 vCPUs (AMD EPYC).", "r²SCAN relaxation (8 atoms, 432 k-points, 10 steps): 17 s on 16 vCPUs (AMD EPYC).", "r²SCAN single point with band energies (8 atoms, 192 k-points, bands at 123 k-points): 7 s on 16 vCPUs (AMD EPYC).", "r²SCAN single point with density of states (8 atoms, 108 k-points, 864-point k-mesh for the density of states): 16 s on 4 vCPUs (AMD EPYC).", "r²SCAN+SOC single point with density of states (8 atoms, 108 k-points, 864-point k-mesh for the density of states): 20 s on 16 vCPUs (AMD EPYC).", "Together these used 19 vCPU-minutes."]}}